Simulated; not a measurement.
{"formula": "Ca12Be17O29", "space_group": "F-43m", "property": "band gap under pressure", "method": {"name": "r²SCAN, from cells of slightly less and more volume with the shape and atoms relaxed, at 0 K", "program": "dft", "known_error": "In our tests of r²SCAN on nine mostly stiff crystals without moments, the gap's dE/d ln V was on average 1.0 eV from the measured one and its dE/dP 7 meV per GPa, though a soft crystal's error per GPa can be many times that."}, "notes": ["The remaining notes are on the crystal's structure and ground state.", "The gap in r²SCAN is typically 20 to 30% too narrow, by our tests."], "caution": "Some of these results are doubtful; see the notes after them.", "structure": {"cell": {"a": 13.969}, "sites": [["Ca", "24f", 0.2065, 0, 0], ["Ca", "24g", 0.504, 0.25, 0.25], ["Be", "4a", 0, 0, 0], ["Be", "16e", 0.1744, 0.1744, 0.1744], ["Be", "16e", 0.3435, 0.3435, 0.3435], ["Be", "16e", 0.6585, 0.6585, 0.6585], ["Be", "16e", 0.8623, 0.8623, 0.8623], ["O", "4c", 0.25, 0.25, 0.25], ["O", "16e", 0.9309, 0.9309, 0.9309], ["O", "48h", 0.1135, 0.1135, 0.2508], ["O", "48h", 0.1142, 0.1142, 0.7493]], "relaxed_in": "r²SCAN", "starting_structure": "a measured one from the Crystallography Open Database"}, "values": {"gap_slope_with_pressure_meV_per_GPa": -1.0, "gap_slope_with_log_volume_eV": 0.12, "least_direct_gap_slope_with_log_volume_eV": 0.12, "hydrostatic_bulk_modulus_GPa": 113}, "ground_state": {"method": "r²SCAN", "program": "dft", "energy_above_hull_meV_per_atom": 21, "band_gap_eV": 4.05, "magnetic_order": "none"}, "notes_on_the_results": {"notes": ["With 2% less and more volume (steps of 0.02 in ln V), and the shape and atoms relaxed, the pressure changes by +2.35 and −2.16 GPa, which is a bulk modulus of 113 GPa.", "The r²SCAN gap changes by −5 meV when squeezed and by 0 meV when stretched, so dE/d ln V is 0.12 eV and dE/dP is −1.0 meV per GPa. The two sides differ, so that slope is rough.", "The gap stays direct, so the least direct gap has nearly the same slope.", "A slope of under 1 eV in the volume is within the method's error, so even its sign is unsure."]}, "run_times": {"this_property": ["r²SCAN relaxation in a fixed cell, 3 runs (58 atoms, 4×4×4 k-mesh): from 25 s (2 steps) to 42 s (5 steps) on 16 vCPUs (AMD EPYC), summing to 1.8 min.", "r²SCAN single point with band energies, 3 runs (58 atoms, 16 k-points, bands at 16 k-points): 17 to 22 s each on 16 vCPUs (AMD EPYC), summing to 61 s.", "Together these used 45 vCPU-minutes."]}}